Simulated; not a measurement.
{"formula": "Ca2MnSe3", "space_group": "Cmcm", "property": "refractive index and optical absorption", "method": {"name": "r²SCAN+rVV10 by independent particles, moved to HSE06's gap, without excitons, local fields, phonons or spin–orbit coupling", "program": "dft", "known_error": "We have no test on magnets, and in our tests on 54 other crystals with direct gaps over 1.2 eV, it missed the refractive index measured below the gap by 3% on average."}, "notes": ["In a magnet one shift for all transitions is crude, and those within an ion's own shell, which colour many such crystals, are missing.", "The onsets share the error of HSE06's gap. In our tests on eight chalcogenides of divalent manganese, HSE06 missed the measured gap by 0.3 eV on average, and was about 1 eV too narrow in the one oxide.", "The remaining notes are on the crystal's structure and ground state.", "Without a U, the gap in r²SCAN+rVV10 of a compound with moments on an open d shell can be several times too narrow.", "r²SCAN+rVV10 can choose the wrong magnetic order, or give one to a crystal that really has none."], "caution": "Some of these results are doubtful; see the notes after them.", "structure": {"cell": {"a": 4.049, "b": 13.25, "c": 11.172}, "sites": [["Ca", "4a", 0, 0, 0], ["Ca", "4c", 0, 0.238, 0.25], ["Mn", "4c", 0, 0.5219, 0.25], ["Se", "4c", 0, 0.9088, 0.25], ["Se", "8f", 0, 0.3571, 0.5812]], "relaxed_in": "r²SCAN+rVV10", "starting_structure": "a calculated one from the Open Quantum Materials Database"}, "values": {"refractive_index_at_long_wavelengths": 2.35, "electronic_permittivity": 5.53, "refractive_index_at_589_nm": 2.5, "refractive_index_at_589_nm_by_polarisation": {"along a": 2.53, "along b": 2.47, "along c": 2.49}, "birefringence_at_long_wavelengths": 0.038, "birefringence_at_589_nm": 0.053, "abbe_number": null, "onset_of_direct_absorption_at_1_per_μm_eV": 3.21, "onset_above_band_gap_eV": 0.51, "onset_of_direct_absorption_at_10_per_μm_eV": 3.32, "direct_absorption_at_589_nm_per_μm": 0, "efficiency_of_an_ideal_solar_cell_0.5_μm_thick_by_direct_absorption_percent": 2.7}, "ground_state": {"method": "r²SCAN+rVV10", "program": "dft", "energy_above_hull_meV_per_atom": 108, "magnetic_order": "antiferromagnetic"}, "notes_on_the_results": {"notes": ["Every transition is moved up by 0.86 eV, which makes the least direct gap 2.74 eV, as in HSE06. The band gap in HSE06 is 2.70 eV, and without phonons nothing is absorbed between the two.", "The transition across r²SCAN+rVV10's least direct gap is forbidden or nearly so: its Kane energy 2|p|²/m is under 0.01 eV. The first transition at that point whose mean Kane energy is 1 eV or more lies 1.33 eV higher.", "Direct absorption that is under 1 per μm, but can still matter in a thick piece, begins at the least direct gap of 2.74 eV.", "Some polarisation reaches 1 per μm at 3.10 eV, and at 3.26 eV all of them do, a spread of 0.16 eV. By axis, it is first reached at 3.26 eV along a, 3.26 eV along b and 3.10 eV along c.", "Up to 10 eV, the mean ε₂, smoothed by 0.1 eV, has a peak of 7.1 at 7.1 eV.", "The mean index rises by 0.1319 from 656 to 486 nm, for an Abbe number of 11.4, which doesn't count, since the crystal absorbs at or near those wavelengths.", "Sunlight (AM1.5G) offers 4.0 mA/cm² above the band gap of 2.70 eV, of which a film 500 nm thick on a mirror, with no reflection at its front, absorbs 1.3. With only the radiative loss of a perfect absorber with that gap, a film's efficiency would be 2.7%.", "The order of its spins splits polarisations that the given structure makes alike, so the spread of the onsets is unsure, and the birefringence may owe something to that order.", "The remaining notes are on the crystal's structure and ground state.", "Another structure of this formula, one built by analogy with a form of Ba₂MnSe₃, in space group Pnma, lies 11 meV per atom below the crystal."]}, "run_times": {"this_property": ["HSE06 single point with band energies (24 atoms, 12 k-points, bands at 8 k-points, spin-polarised): 1.9 min on 32 vCPUs (Intel Xeon).", "r²SCAN+rVV10 single point with independent-particle optics (24 atoms, 72 k-points, 36-point k-mesh for the optics, 335 bands, k·p interpolation between the k-points, spin-polarised): 12 min on 16 vCPUs (Intel Xeon).", "r²SCAN+rVV10 single point with independent-particle optics (24 atoms, 72 k-points, 1 k-point for the optics, 102 empty bands, spin-polarised): 2.5 min on 16 vCPUs (Intel Xeon).", "Together these used 4.8 vCPU-hours."]}}